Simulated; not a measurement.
{"formula": "Ba3Al2S6", "space_group": "C2/c", "property": "spin–orbit splittings at the band edges", "method": {"name": "r²SCAN with spin–orbit coupling", "program": "dft", "known_error": "In our tests on 11 semiconductors with no atom heavier than tellurium, r²SCAN's split-off energies were typically 5% under the measured ones (in Carrier and Wei, arXiv:cond-mat/0403409), while its gaps are usually too narrow, and its spin splittings have had only one test against measurement (Sakano et al., arXiv:1205.3005)."}, "notes": ["The bands, and so the gap, were made self-consistent with spin–orbit coupling, with no atom moved.", "The crystal has an inversion, which with time reversal keeps every level twofold, so no band's spins are split.", "Coordinates of k are in the reciprocal axes of the conventional cell.", "The remaining notes are on the crystal's structure and ground state.", "The gap in r²SCAN+rVV10 is typically 20 to 30% too narrow, by our tests."], "structure": {"cell": {"a": 9.053, "b": 14.452, "c": 8.983, "beta": 91.94}, "sites": [["Ba", "4e", 0, 0.0358, 0.25], ["Ba", "8f", 0.0987, 0.3627, 0.01], ["Al", "8f", 0.1831, 0.1652, 0.5672], ["S", "8f", 0.0587, 0.1433, 0.9565], ["S", "8f", 0.1833, 0.4503, 0.3366], ["S", "8f", 0.2273, 0.3069, 0.6675]], "relaxed_in": "r²SCAN+rVV10", "starting_structure": "a guess, made by putting other elements into another crystal's structure, and relaxing or resizing it with learned potentials"}, "values": {"r²SCAN_gap_without_the_coupling_eV": 3.43, "r²SCAN_gap_with_the_coupling_eV": 3.43, "valence_top_at": "Γ", "conduction_bottom_at": "near k = (0, 0.29, 0)", "valence_spin_splitting_meV": 0, "valence_spin_splitting_coefficient_α_eV_Å": 0, "conduction_spin_splitting_meV": 0, "conduction_spin_splitting_coefficient_α_eV_Å": 0}, "ground_state": {"method": "r²SCAN+rVV10", "program": "dft", "energy_above_hull_meV_per_atom": 3, "magnetic_order": "none"}, "notes_on_the_results": {"notes": ["Without the coupling, neither edge is a threefold level that lies clear of the other bands, so no split-off energy is given."]}, "run_times": {"this_property": ["r²SCAN single point (22 atoms, 16 k-points): 13 s on 4 vCPUs (AMD EPYC).", "r²SCAN single point (22 atoms, 72 k-points): 9 s on 16 vCPUs (AMD EPYC).", "r²SCAN single point with band energies, 3 runs (22 atoms, 16 k-points): from 8 s (bands at 15 k-points) to 13 s (bands at 60 k-points) on 16 vCPUs (AMD EPYC), summing to 32 s.", "r²SCAN+SOC single point with band energies (22 atoms, 16 k-points, with a search for the band edges over many further k-points): 31 s on 16 vCPUs (AMD EPYC).", "Together these used 20 vCPU-minutes."]}}